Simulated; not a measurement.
{"formula": "NaLuS2", "space_group": "R-3m", "property": "an insulator's quasiparticle gap, as photoemission measures it", "method": {"name": "G₀W₀, starting from the crystal as relaxed in r²SCAN", "program": "dft", "settings": {"start": "PBE"}, "as_run": ["G₀W₀ from PBE, by the DFT code, on the structure that r²SCAN relaxed in the DFT code, with the screening's full dependence on frequency and without spin–orbit coupling or phonons."], "by_quantity": ["band gap, least direct gap: G₀W₀ from PBE"], "in_general": "One step of many-body perturbation theory corrects a starting functional's band edges for screened exchange and correlation. Excitons, phonons and spin–orbit coupling, which usually lower absorption edges, are left out. Started from r²SCAN it averaged 0.1 eV above 24 simple solids' measured gaps, and started from HSE06 0.3, scattering by 0.2. From r²SCAN, shallow filled d levels left gaps too narrow, by 1.4 eV in CuCl and 0.5 in ZnO, probably partly because our basis is incomplete. The DFT code calculates the quasiparticle levels. Our own scripts extrapolate them in plane waves and k-points, interpolate the corrections onto the crystal's denser bands, and for heavy atoms may estimate spin–orbit coupling from its effect in r²SCAN.", "caveats": ["One step of GW depends on its start. From PBE it usually leaves gaps too narrow, most with shallow filled d levels, or where it more than doubles PBE's gap."]}, "notes": ["G₀W₀ from PBE, by the DFT code, on the structure that r²SCAN relaxed in the DFT code, with the screening's full dependence on frequency and without spin–orbit coupling or phonons."], "structure": {"cell": {"a": 3.886, "c": 19.825}, "sites": [["Na", "3a", 0, 0, 0], ["Lu", "3b", 0, 0, 0.5], ["S", "6c", 0, 0, 0.2414]], "relaxed_in": "r²SCAN", "starting_structure": "a measured one from the Crystallography Open Database"}, "values": {"band_gap_by_G₀W₀_from_PBE_in_eV": 3.74, "least_direct_gap_by_G₀W₀_from_PBE_in_eV": 4.77, "excess_of_the_least_direct_gap_over_the_band_gap_by_G₀W₀_from_PBE_in_eV": 1.03}, "notes_on_the_results": {"notes": ["Band gap by G₀W₀: 3.74 eV, indirect, from Γ to the zone-boundary point k = (0, 0.5, 1). The least direct gap is 4.77 eV, at the zone-boundary point k = (0, 0.5, 1). Here k is in the reciprocal axes of the conventional cell.", "In PBE, G₀W₀'s two edge states lie 2.28 eV apart. With bare exact exchange in place of PBE's exchange and correlation they would lie 9.5 eV apart, so screening takes back 5.8 eV. The quasiparticles' weights Z are 0.77 at the top and 0.80 at the bottom.", "Convergence: 128 k-points, with the screening and the empty bands cut off at 100 eV, give an unconverged 3.58 eV. Extrapolating the mesh, from 32 and 128 points, changes that by +0.02 eV. Extrapolating the basis, by runs with harder PAW files and cutoffs of up to 400 eV on a coarser mesh, and by a remainder that is fitted to higher cutoffs in small cells, changes it by +0.14 eV. The numerical error is about ±0.06 eV, mostly from the basis.", "Spin–orbit coupling narrows r²SCAN's gap by 0.05 eV."], "on_the_method": {"caveats": ["The numerical error is about ±0.06 eV, mostly from the basis."], "uncertainty_of_the_calculation": {"band gap": "0.06 eV"}}}, "run_times": {"this_calculation": ["G₀W₀@PBE quasiparticle energies with their ground state, 6 runs (4 atoms): from 3 s (4 k-points, 219 bands, 100 eV screening cutoff) to 4.0 min (128 k-points, 219 bands, 100 eV screening cutoff) on 4 vCPUs (AMD EPYC), summing to 7.1 min.", "r²SCAN single point with band energies (4 atoms, 108 k-points, bands at 16 k-points): 3 s on 4 vCPUs (AMD EPYC).", "r²SCAN+SOC single point with band energies (4 atoms, 108 k-points, with a search for the band edges over many further k-points): 5 s on 16 vCPUs (AMD EPYC).", "Together these used 30 vCPU-minutes."]}}